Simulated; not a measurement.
{"formula": "Mo6Cr7", "space_group": "R-3m", "property": "plasma frequency and Fermi velocity", "method": {"name": "r²SCAN", "program": "The DFT code and BoltzTraP2 26.3.1", "known_error": "In our tests on 28 metals, its plasma frequencies missed the measured ones by 13% in the median and were mostly too high, most of all in the magnets Fe and FeSn, at 1.7 and 2.6 times the measured."}, "notes": ["BoltzTraP2 interpolated the bands from 14668 irreducible k-points. The sums over the Fermi surface are at 300 K, without spin–orbit coupling. The plasma frequency is Drude's, unscreened. All electrons are taken to have one mean free path λ, which isn't calculated. Correlations that make electrons heavier are left out.", "The remaining notes are on the crystal's structure and ground state.", "r²SCAN puts the magnetic metals Cr, Fe and Co too low in energy beside many of their compounds, so one that has been made can seem unstable, most of all where that element is among its competing phases."], "structure": {"cell": {"a": 4.804, "c": 26.286}, "sites": [["Mo", "6c", 0, 0, 0.1682], ["Mo", "6c", 0, 0, 0.3513], ["Mo", "6c", 0, 0, 0.453], ["Cr", "3a", 0, 0, 0], ["Cr", "18h", 0.1656, 0.8344, 0.7416]], "relaxed_in": "r²SCAN", "starting_structure": "a calculated one from the Open Quantum Materials Database"}, "values": {"plasma_frequency_eV": 3.11, "rms_fermi_velocity_1e5_m_per_s": 2.21, "resistivity_times_mean_free_path_1e-16_ohm_m2": 12.7, "lowest_plasma_frequency_eV": 2.92, "highest_plasma_frequency_eV": 3.46, "resistivity_times_mean_free_path_along_best_axis_1e-16_ohm_m2": 10.1, "resistivity_times_mean_free_path_along_worst_axis_1e-16_ohm_m2": 14.5}, "ground_state": {"method": "r²SCAN", "program": "dft", "energy_above_hull_meV_per_atom": 265, "magnetic_order": "none"}, "notes_on_the_results": {"notes": ["The plasma frequency is 2.92 eV in the ab plane and 3.46 along c, with a root mean square of 3.11. On their own k-mesh, these sums have 1.02 states per eV and atom at the Fermi level.", "The resistivity times λ is 14.5 × 10⁻¹⁶ Ω m² in the ab plane and 10.1 along c, with a harmonic mean of 12.7."]}, "run_times": {"this_property": ["r²SCAN single point with band energies (13 atoms, 256 k-points, bands at 58 k-points): 14 s on 4 vCPUs (AMD EPYC).", "r²SCAN single point with band energies, 35 runs (13 atoms, 256 k-points): from 11 s (bands at 144 k-points) to 50 s (bands at 978 k-points) on 16 vCPUs, summing to 15 min.", "BoltzTraP2, band interpolation and Boltzmann transport, 5 runs (13 atoms, 9 bands): from 4 s (58 irreducible k-points) to 51 s (2,480 irreducible k-points) on 4 vCPUs (AMD EPYC), summing to 72 s.", "BoltzTraP2, band interpolation and Boltzmann transport, 2 runs (13 atoms, 9 bands): 4.3 min (6,944 irreducible k-points) and 15 min (14,668 irreducible k-points) on 32 vCPUs.", "Together these used 14 vCPU-hours."]}}